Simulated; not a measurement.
{"formula": "C8H9NO5S", "space_group": "P-1", "property": "band gap under pressure", "method": {"name": "r²SCAN+rVV10, from cells of slightly less and more volume with the shape and atoms relaxed, at 0 K", "program": "dft", "known_error": "In our tests of r²SCAN on nine mostly stiff crystals without moments, the gap's dE/d ln V was on average 1.0 eV from the measured one and its dE/dP 7 meV per GPa, though a soft crystal's error per GPa can be many times that."}, "notes": ["Its molecules, chains or layers are only weakly bound to one another, so the modulus, and any slope per GPa, is rough.", "The remaining notes are on the crystal's structure and ground state.", "In a crystal of molecules, the gap in r²SCAN+rVV10 was typically 35 to 45% narrower than by G₀W₀ in our tests."], "structure": {"cell": {"a": 6.933, "b": 7.14, "c": 10.665, "alpha": 78.75, "beta": 72.75, "gamma": 63.72}, "sites": [["C", "2i", 0.0448, 0.2459, 0.3658], ["C", "2i", 0.1317, 0.4086, 0.1535], ["C", "2i", 0.121, 0.5614, 0.5934], ["C", "2i", 0.144, 0.3838, 0.6833], ["C", "2i", 0.1747, 0.2295, 0.2381], ["C", "2i", 0.196, 0.9769, 0.7586], ["C", "2i", 0.2478, 0.9294, 0.8916], ["C", "2i", 0.271, 0.5424, 0.4605], ["H", "2i", 0.017, 0.0577, 0.7702], ["H", "2i", 0.0704, 0.1088, 0.4345], ["H", "2i", 0.1069, 0.227, 0.9033], ["H", "2i", 0.2208, 0.4051, 0.0508], ["H", "2i", 0.2591, 0.8308, 0.713], ["H", "2i", 0.3024, 0.0808, 0.2039], ["H", "2i", 0.3339, 0.6863, 0.2932], ["H", "2i", 0.42, 0.7041, 0.0832], ["H", "2i", 0.4468, 0.5074, 0.8522], ["O", "2i", 0.1867, 0.0866, 0.9601], ["O", "2i", 0.2223, 0.7169, 0.3831], ["O", "2i", 0.3415, 0.7474, 0.935], ["O", "2i", 0.4281, 0.3774, 0.427], ["O", "2i", 0.4906, 0.643, 0.1578], ["N", "2i", 0.0219, 0.404, 0.8078], ["S", "2i", 0.3248, 0.1304, 0.6363]], "relaxed_in": "r²SCAN+rVV10", "starting_structure": "a measured one from the Crystallography Open Database"}, "values": {"gap_slope_with_pressure_meV_per_GPa": -133, "gap_slope_with_log_volume_eV": 1.89, "least_direct_gap_slope_with_log_volume_eV": 1.89, "hydrostatic_bulk_modulus_GPa": 14.2}, "ground_state": {"method": "r²SCAN+rVV10", "program": "dft", "energy_above_hull_meV_per_atom": 174, "band_gap_eV": 2.78, "magnetic_order": "none"}, "notes_on_the_results": {"notes": ["With 2% less and more volume (steps of 0.02 in ln V), and the shape and atoms relaxed, the pressure changes by +0.31 and −0.26 GPa, which is a bulk modulus of 14.2 GPa. Each 1% of volume changes a by 0.60%, b by 0.35% and c by 0.18%, and the angles too.", "The r²SCAN+rVV10 gap changes by −38 meV when squeezed and by +38 meV when stretched, so dE/d ln V is 1.89 eV and dE/dP is −133.2 meV per GPa.", "The gap stays direct, so the least direct gap has nearly the same slope.", "The remaining notes are on the crystal's structure and ground state.", "Its volume ends 8% smaller than in the measured structure from which it began. The calculation leaves out thermal and zero-point expansion."]}, "run_times": {"this_property": ["r²SCAN+rVV10 relaxation in a fixed cell, 11 runs (48 atoms, 90 k-points): from 23 s (1 step) to 2.0 min (8 steps) on 16 vCPUs (Intel Xeon), summing to 14 min.", "r²SCAN+rVV10 single point with band energies, 3 runs (48 atoms, 24 k-points): from 20 s to 34 s (both of those: bands at 76 k-points) on 16 vCPUs (Intel Xeon), summing to 74 s.", "Together these used 4.2 vCPU-hours."]}}